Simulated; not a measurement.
{"formula": "TiFeCuSn", "space_group": "F-43m", "property": "orbital make-up of the electronic states", "method": {"name": "r²SCAN, with Löwdin's projections of the states", "program": "our DFT code", "known_error": "In our tests on 61 crystals, our DFT code and VASP agreed within 0.05 eV on a centre and 1 point on a share nine times in ten, but another choice of orbitals often changes a share by 10 to 60% of itself, and typically moves a centre by 0.1 eV, or by 0.3 for an early metal's d and 0.7 for a metal's p."}, "notes": ["Our DFT code projects the states on free atoms' orbitals, made orthogonal by Löwdin's method, and our own script averages over energy, so counts and shares are approximate.", "A shell's centre is the mean energy of the middle 80% of its filled states, over all its element's atoms, and its marks are the means around their 10% and 90% points. Its count includes its share of the bonds, so a formally empty shell has one too.", "Energies are from the Fermi level, and states are counted down to −12 eV, or −17 for Ti 3d, Sn 5s and Sn 5p. A shell may have gaps between its marks, so its centre is a mean and needn't be a level. Weight in a distant band can pull a mark far out, and the centre too.", "Densities of states are of both spins, and are converged to about 5%, except beside narrow peaks and in dips. Those at the Fermi level are averaged over about 0.1 eV, so beside a steep edge they take in its tail.", "The rest of the states lies in shells that aren't named, such as most elements' outer s, or in no orbital, as between the atoms. Most metals' empty p shells aren't projected on, so their neighbours' counts and shares take in part of that weight.", "These states are calculated without spin–orbit coupling, which would split Sn 5p.", "The remaining notes are on the crystal's structure and ground state.", "r²SCAN puts the magnetic metals Cr, Fe and Co too low in energy beside many of their compounds, so one that has been made can seem unstable, most of all where that element is among its competing phases.", "A non-collinear magnetic order, of which none was calculated, may be lower.", "r²SCAN can give a metal moments that are too large, or that the real one lacks, and can choose the wrong order."], "values": {"filled_shells": {"Ti 3d": {"electrons_per_atom": 3.0, "centre_eV": -2.01, "lower_mark_eV": -5.1, "upper_mark_eV": -0.5}, "Fe 3d": {"electrons_per_atom": 6.9, "centre_eV": -2.25, "lower_mark_eV": -4.1, "upper_mark_eV": -1.0}, "Cu 3d": {"electrons_per_atom": 9.7, "centre_eV": -3.96, "lower_mark_eV": -4.8, "upper_mark_eV": -2.8}, "Sn 5s": {"electrons_per_atom": 1.4, "centre_eV": -9.05, "lower_mark_eV": -10.4, "upper_mark_eV": -4.7}, "Sn 5p": {"electrons_per_atom": 3.4, "centre_eV": -4.17, "lower_mark_eV": -6.4, "upper_mark_eV": -1.5}}, "states_at_the_fermi_level_per_eV_per_atom": 0.39, "mean_states_per_eV_per_atom_in_ranges_from_the_fermi_level": {"−1.5 to 0 eV": 0.71, "−0.3 to 0 eV": 0.31, "0 to 0.3 eV": 0.51, "0 to 1.5 eV": 0.8}, "shares_at_the_fermi_level_percent": {"Ti 3d": 48, "Fe 3d": 25, "Sn 5p": 9, "Cu 3d": 7, "the rest": 12}, "states_at_the_fermi_level_per_eV_per_atom_of_its_element": {"Ti 3d": 0.74, "Fe 3d": 0.39, "Cu 3d": 0.1, "Sn 5s": 0.005, "Sn 5p": 0.14}}, "structure": {"cell": {"a": 6.185}, "sites": [["Ti", "4a", 0, 0, 0], ["Fe", "4c", 0.25, 0.25, 0.25], ["Cu", "4d", 0.75, 0.75, 0.75], ["Sn", "4b", 0.5, 0.5, 0.5]], "relaxed_in": "r²SCAN", "starting_structure": "a calculated one from the Open Quantum Materials Database"}, "ground_state": {"method": "r²SCAN", "program": "our DFT code", "energy_above_hull_meV_per_atom": 63, "magnetic_order": "antiferromagnetic"}, "notes_on_the_results": {"notes": ["Within 1.5 eV of the Fermi level the density of states, per eV and atom and averaged over about 0.1 eV, is highest (1.48) at +1.30 eV. Within 1.5 eV of the Fermi level it is lowest (0.28) at −0.25 eV."]}, "run_times": {"this_property": ["Our DFT code, r²SCAN single point with density of states (8 atoms, 384 k-points, 2,475-point k-mesh for the density of states, spin-polarised): 51 s on 16 vCPUs (AMD EPYC)."]}}